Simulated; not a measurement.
{"material": "Ir(111) on YF₃(111) (β-YF₃ structure)", "family": "metal films on oxides and halides", "design": {"metal": "Ir(111)", "substrate": "YF3(111)"}, "interface": "Ir(111) on YF₃(111) (β-YF₃ structure)", "metal_structure": "fcc", "model": "A clean film on a clean face, at 0 K. It is strained to a common cell with at least six of its atoms to a layer, and never to a smaller one or a multiple of that, even where the two lattices match, so it usually meets the face at many different sites. The work of adhesion is the work to part them, or twice the metal's surface energy if that is less. The contact angle follows from it by the Young–Dupré equation.", "method": "r²SCAN+rVV10 with PAW at 450 eV, in the DFT code. The learned potential PET-MAD searched for the face's reconstruction and the film's placing, and DFT relaxed the lowest that it found, with the ceramic's lower half held and the film's outer layers rigid. There is no dipole correction. Each material's crystal and surface energy, and an insulator's band edges, were calculated once beforehand, and aren't among this design's timed runs.", "check_against_measurements": {"summary": "The work of adhesion was compared with published wetting, mostly read at second hand (Harding 1970, Ogino 1973, Li 1992, Gladkikh 2015, and others). Nearly all is of liquid drops, whose works were divided by 0.78, the median ratio of the liquids' measured tensions to the calculated surface energies. On 46 pairs, changes were 0.73 J/m² off, against 0.84 for predicting none, but changes of substrate alone were no better than predicting none, and Fe, Co and Ni on silica came out about 1 J/m² too low. So the least change is supported only for a change of metal. A single contact angle, fitted to all pairs, does better, at 0.60. Pairs that reacted in the laboratory were left out, though some are allowed here, such as Ti on MgO. The angle was not scored, and the height and the barrier are unchecked. Three pairs that were found later, on Y₂O₃ and BaTiO₃, were missed by 0.4 to 0.6 J/m², and leave those figures nearly as they are. Only 16 of the listed crystals were compared, so the rest are unchecked, as are films of Sb, Bi and compounds.", "properties": {"work of adhesion": {"bar": "missed, with an error in a change of 0.73 J/m² where at most 0.45 was allowed, and 73% of signs right where 80% were needed", "least_change_taken_as_resolved": "0.8 J/m²"}}, "failed": {"a work of adhesion's change between two substrates": "an error in a change of 0.68 J/m², against a bar of 0.45 and 0.60 for predicting no change"}}, "work_of_adhesion_J_per_m2": 0.62, "work_to_part_J_per_m2": 0.62, "work_to_part_before_sides_relax_J_per_m2": 0.86, "work_to_part_by_PET_MAD_J_per_m2": 0.33, "given_back_as_sides_relax_J_per_m2": {"film": 0.03, "ceramic": 0.21}, "contact_angle_degrees": 142, "metal_surface_energy_J_per_m2": 2.91, "ceramic_surface_energy_mean_of_both_faces_J_per_m2": 0.97, "first_layer_above_highest_ceramic_atom_angstrom": 2.09, "first_layer_to_nearest_ceramic_atom": {"Ir–F": {"least_angstrom": 2.21, "mean_angstrom": 2.92, "film_atoms": 18, "film_atoms_near_the_least": 7, "near_means_within_angstrom": 0.35}, "Ir–Y": {"least_angstrom": 2.99, "mean_angstrom": 3.76, "film_atoms": 18, "film_atoms_near_the_least": 2, "near_means_within_angstrom": 0.35}}, "in_the_top_angstrom_of_a_cell_of_the_bare_face": "4 F", "area_angstrom2": 119.0, "film_principal_strains": [0.0549, -0.0152], "angle_as_laid_between_film_shortest_in_plane_bond_and_face_shortest_repeat_degrees": 9.0, "k_mesh": [3, 2, 1], "electron_barrier_with_HSE06_edges_eV": 4.79, "ceramic_HSE06_gap_on_its_mesh_eV": 10.32, "barrier_range_over_the_middle_atoms_eV": 0.65, "barrier_definition": "The bulk's HSE06 conduction edge, lined up on the electrostatic potential at the slab's middle atoms, less the slab's r²SCAN+rVV10 Fermi level. The range is the span of those atoms' line-ups. That span is between single sites of a thin, relaxed slab, and isn't the mean's error. In 173 test designs the innermost atoms alone moved the mean by at most about 0.25 eV.", "bulk_HSE06_and_r2SCAN_edges_seconds_on_16_CPUs": 31, "crystals": ["YF₃ is indexed in Pnma, with a = 6.364 Å, b = 6.838 Å, c = 4.347 Å, as DFT relaxed it. It started from the Crystallography Open Database's entry 4124705, which PET-MAD relaxed first."], "structure_relaxed_by_PET_MAD": {"cell_angstrom": [[2.452, 7.723, 0.0], [-12.963, 7.723, 0.0], [0.0, 0.0, 28.963]], "elements": ["F", "F", "F", "F", "F", "F", "F", "F", "Y", "Y", "F", "F", "F", "F", "Y", "Y", "Y", "Y", "F", "F", "F", "F", "Y", "Y", "F", "F", "F", "F", "F", "F", "F", "F", "F", "F", "F", "F", "F", "F", "F", "F", "Y", "Y", "F", "F", "F", "F", "Y", "Y", "Y", "Y", "F", "F", "F", "F", "Y", "Y", "F", "F", "F", "F", "F", "F", "F", "F", "F", "F", "F", "F", "F", "F", "F", "F", "Y", "Y", "F", "F", "F", "F", "Y", "Y", "Y", "Y", "F", "F", "F", "F", "Y", "Y", "F", "F", "F", "F", "F", "F", "F", "F", "Ir", "Ir", "Ir", "Ir", "Ir", "Ir", "Ir", "Ir", "Ir", "Ir", "Ir", "Ir", "Ir", "Ir", "Ir", "Ir", "Ir", "Ir", "Ir", "Ir", "Ir", "Ir", "Ir", "Ir", "Ir", "Ir", "Ir", "Ir", "Ir", "Ir", "Ir", "Ir", "Ir", "Ir", "Ir", "Ir", "Ir", "Ir", "Ir", "Ir", "Ir", "Ir", "Ir", "Ir", "Ir", "Ir", "Ir", "Ir", "Ir", "Ir", "Ir", "Ir", "Ir", "Ir", "Ir", "Ir", "Ir", "Ir", "Ir", "Ir", "Ir", "Ir", "Ir", "Ir", "Ir", "Ir", "Ir", "Ir", "Ir", "Ir", "Ir", "Ir"], "positions_angstrom": [[-0.987, 6.795, 5.5], [-8.694, 6.795, 5.5], [-4.202, 9.052, 5.818], [-11.909, 9.052, 5.818], [-0.97, 3.662, 6.091], [-6.226, 11.386, 6.091], [-3.184, 5.338, 6.112], [-8.44, 13.062, 6.112], [-2.946, 7.451, 6.529], [-10.653, 7.451, 6.529], [-5.092, 3.462, 6.693], [-10.348, 11.185, 6.693], [-1.115, 8.984, 6.56], [-8.822, 8.984, 6.56], [0.453, 7.324, 7.004], [-7.254, 7.324, 7.004], [-2.931, 3.373, 7.166], [-8.186, 11.096, 7.166], [-1.232, 1.601, 7.388], [-6.487, 9.324, 7.388], [-5.026, 6.955, 7.369], [-10.282, 14.678, 7.369], [0.62, 2.959, 7.475], [-4.636, 10.682, 7.475], [0.86, 5.274, 7.773], [-6.847, 5.274, 7.773], [-1.487, 6.739, 8.098], [-9.194, 6.739, 8.098], [-3.244, 8.944, 8.188], [-10.951, 8.944, 8.188], [-1.248, 3.982, 8.595], [-6.503, 11.705, 8.595], [-3.598, 4.926, 8.676], [-8.853, 12.649, 8.676], [0.817, 7.484, 9.17], [-6.89, 7.484, 9.17], [-3.288, 2.166, 9.217], [-8.543, 9.89, 9.217], [-5.745, 3.548, 9.325], [-11.0, 11.272, 9.325], [-5.464, 5.787, 9.659], [-10.72, 13.51, 9.659], [0.08, 1.859, 9.786], [-5.176, 9.582, 9.786], [-3.614, 7.111, 9.885], [-11.321, 7.111, 9.885], [-1.919, 5.578, 10.058], [-7.174, 13.301, 10.058], [-3.003, 9.283, 10.403], [-10.698, 9.29, 10.388], [-1.281, 7.754, 10.617], [-8.995, 7.76, 10.608], [0.284, 5.277, 10.686], [-7.416, 5.286, 10.683], [-1.886, 1.397, 10.772], [-7.142, 9.126, 10.797], [-1.594, 3.591, 11.15], [-6.829, 11.333, 11.161], [-3.999, 4.95, 11.261], [-9.293, 12.7, 11.286], [1.922, 7.347, 11.345], [-5.715, 7.418, 11.327], [-1.29, 9.955, 11.832], [-8.999, 10.022, 11.759], [-3.625, 10.879, 11.956], [-11.35, 10.878, 11.918], [-1.631, 5.886, 12.339], [-9.327, 5.897, 12.309], [-3.39, 8.131, 12.407], [-11.132, 8.125, 12.375], [-0.558, 1.844, 12.699], [-5.772, 9.646, 12.731], [-0.23, 4.113, 12.945], [-5.453, 11.92, 12.938], [0.079, 7.869, 13.206], [-7.624, 7.967, 13.019], [1.624, 5.444, 13.147], [-6.026, 5.529, 12.979], [-4.329, 3.873, 13.306], [-9.61, 11.547, 13.323], [2.249, 7.51, 13.516], [-5.465, 7.588, 13.527], [-3.785, 6.06, 13.975], [-9.019, 13.716, 13.923], [-2.228, 3.686, 13.804], [-7.45, 11.5, 13.825], [-1.928, 7.434, 14.005], [-9.632, 7.44, 13.939], [-1.667, 9.621, 14.455], [-9.397, 9.572, 14.25], [-3.786, 11.402, 14.531], [-11.638, 11.071, 14.469], [-0.611, 5.585, 14.627], [-8.126, 5.864, 14.531], [-4.016, 8.633, 14.776], [-11.682, 8.342, 14.828], [-1.532, 9.672, 16.897], [-3.216, 4.558, 16.941], [-5.929, 4.092, 16.876], [-2.341, 7.078, 16.992], [-5.088, 6.644, 16.948], [-7.806, 6.222, 16.892], [-8.044, 13.529, 16.961], [-4.278, 9.222, 16.919], [-6.966, 8.815, 16.927], [-9.589, 8.347, 16.997], [-12.365, 7.981, 16.92], [-6.185, 11.362, 16.96], [-8.875, 10.974, 16.951], [-11.621, 10.641, 16.909], [-1.299, 2.39, 16.935], [-10.715, 13.123, 16.944], [-0.515, 5.007, 16.899], [0.323, 7.588, 16.925], [-0.065, 9.123, 19.096], [-1.678, 3.964, 19.082], [-4.395, 3.518, 19.074], [-0.848, 6.536, 19.125], [-3.577, 6.084, 19.127], [-6.283, 5.626, 19.074], [-6.531, 12.939, 19.106], [-2.751, 8.67, 19.1], [-5.462, 8.224, 19.096], [-8.134, 7.77, 19.101], [-10.856, 7.385, 19.108], [-4.635, 10.757, 19.057], [-7.364, 10.371, 19.12], [-10.081, 9.977, 19.094], [-12.755, 9.553, 19.075], [-9.237, 12.514, 19.114], [-11.967, 12.142, 19.087], [-11.093, 14.72, 19.062], [-1.001, 0.787, 21.249], [-0.184, 3.362, 21.249], [-2.889, 2.932, 21.249], [0.634, 5.936, 21.249], [-2.072, 5.507, 21.249], [-4.777, 5.078, 21.249], [-7.482, 4.649, 21.249], [-1.254, 8.081, 21.249], [-3.96, 7.652, 21.249], [-6.665, 7.223, 21.249], [-9.37, 6.794, 21.249], [-3.142, 10.227, 21.249], [-5.848, 9.798, 21.249], [-8.553, 9.368, 21.249], [-11.258, 8.94, 21.249], [-7.736, 11.943, 21.249], [-10.441, 11.514, 21.249], [-9.624, 14.088, 21.249], [-1.611, 9.655, 23.463], [-3.246, 4.506, 23.463], [-5.951, 4.077, 23.463], [-2.429, 7.08, 23.463], [-5.134, 6.651, 23.463], [-7.839, 6.222, 23.463], [-8.093, 13.516, 23.463], [-4.317, 9.226, 23.463], [-7.022, 8.796, 23.463], [-9.727, 8.367, 23.463], [-12.432, 7.938, 23.463], [-6.205, 11.371, 23.463], [-8.91, 10.942, 23.463], [-11.615, 10.513, 23.463], [-1.358, 2.36, 23.463], [-10.798, 13.087, 23.463], [-0.541, 4.935, 23.463], [0.277, 7.509, 23.463]]}, "structure_relaxed_by_DFT": {"cell_angstrom": [[2.452, 7.723, 0.0], [-12.963, 7.723, 0.0], [0.0, 0.0, 28.963]], "elements": ["F", "F", "F", "F", "F", "F", "F", "F", "Y", "Y", "F", "F", "F", "F", "Y", "Y", "Y", "Y", "F", "F", "F", "F", "Y", "Y", "F", "F", "F", "F", "F", "F", "F", "F", "F", "F", "F", "F", "F", "F", "F", "F", "Y", "Y", "F", "F", "F", "F", "Y", "Y", "Y", "Y", "F", "F", "F", "F", "Y", "Y", "F", "F", "F", "F", "F", "F", "F", "F", "F", "F", "F", "F", "F", "F", "F", "F", "Y", "Y", "F", "F", "F", "F", "Y", "Y", "Y", "Y", "F", "F", "F", "F", "Y", "Y", "F", "F", "F", "F", "F", "F", "F", "F", "Ir", "Ir", "Ir", "Ir", "Ir", "Ir", "Ir", "Ir", "Ir", "Ir", "Ir", "Ir", "Ir", "Ir", "Ir", "Ir", "Ir", "Ir", "Ir", "Ir", "Ir", "Ir", "Ir", "Ir", "Ir", "Ir", "Ir", "Ir", "Ir", "Ir", "Ir", "Ir", "Ir", "Ir", "Ir", "Ir", "Ir", "Ir", "Ir", "Ir", "Ir", "Ir", "Ir", "Ir", "Ir", "Ir", "Ir", "Ir", "Ir", "Ir", "Ir", "Ir", "Ir", "Ir", "Ir", "Ir", "Ir", "Ir", "Ir", "Ir", "Ir", "Ir", "Ir", "Ir", "Ir", "Ir", "Ir", "Ir", "Ir", "Ir", "Ir", "Ir"], "positions_angstrom": [[-0.987, 6.795, 5.5], [-8.694, 6.795, 5.5], [-4.202, 9.052, 5.818], [-11.909, 9.052, 5.818], [-0.97, 3.662, 6.091], [-6.226, 11.386, 6.091], [-3.184, 5.338, 6.112], [-8.44, 13.062, 6.112], [-2.946, 7.451, 6.529], [-10.653, 7.451, 6.529], [-5.092, 3.462, 6.693], [-10.348, 11.185, 6.693], [-1.115, 8.984, 6.56], [-8.822, 8.984, 6.56], [0.453, 7.324, 7.004], [-7.254, 7.324, 7.004], [-2.931, 3.373, 7.166], [-8.186, 11.096, 7.166], [-1.232, 1.601, 7.388], [-6.487, 9.324, 7.388], [-5.026, 6.955, 7.369], [-10.282, 14.678, 7.369], [0.62, 2.959, 7.475], [-4.636, 10.682, 7.475], [0.86, 5.274, 7.773], [-6.847, 5.274, 7.773], [-1.487, 6.739, 8.098], [-9.194, 6.739, 8.098], [-3.244, 8.944, 8.188], [-10.951, 8.944, 8.188], [-1.248, 3.982, 8.595], [-6.503, 11.705, 8.595], [-3.598, 4.926, 8.676], [-8.853, 12.649, 8.676], [0.817, 7.484, 9.17], [-6.89, 7.484, 9.17], [-3.288, 2.166, 9.217], [-8.543, 9.89, 9.217], [-5.745, 3.548, 9.325], [-11.0, 11.272, 9.325], [-5.464, 5.787, 9.659], [-10.72, 13.51, 9.659], [0.08, 1.859, 9.786], [-5.176, 9.582, 9.786], [-3.614, 7.111, 9.885], [-11.321, 7.111, 9.885], [-1.919, 5.578, 10.058], [-7.174, 13.301, 10.058], [-3.0, 9.281, 10.405], [-10.697, 9.29, 10.39], [-1.286, 7.752, 10.589], [-8.999, 7.759, 10.589], [0.281, 5.28, 10.66], [-7.42, 5.29, 10.655], [-1.895, 1.381, 10.796], [-7.145, 9.118, 10.812], [-1.596, 3.583, 11.126], [-6.828, 11.331, 11.135], [-4.014, 4.94, 11.239], [-9.303, 12.69, 11.258], [1.936, 7.345, 11.325], [-5.711, 7.415, 11.312], [-1.3, 9.964, 11.809], [-9.007, 10.032, 11.732], [-3.639, 10.878, 11.944], [-11.364, 10.876, 11.902], [-1.637, 5.882, 12.302], [-9.328, 5.897, 12.279], [-3.386, 8.146, 12.373], [-11.139, 8.144, 12.347], [-0.564, 1.84, 12.682], [-5.779, 9.643, 12.699], [-0.242, 4.113, 12.925], [-5.461, 11.92, 12.925], [0.058, 7.875, 13.091], [-7.634, 7.977, 12.954], [1.616, 5.442, 13.097], [-6.04, 5.528, 12.944], [-4.348, 3.874, 13.291], [-9.629, 11.557, 13.3], [2.23, 7.506, 13.499], [-5.474, 7.589, 13.518], [-3.792, 6.07, 13.899], [-9.022, 13.728, 13.858], [-2.244, 3.696, 13.75], [-7.465, 11.498, 13.758], [-1.932, 7.432, 13.978], [-9.636, 7.447, 13.902], [-1.669, 9.617, 14.409], [-9.435, 9.578, 14.188], [-3.803, 11.412, 14.514], [-11.661, 11.078, 14.452], [-0.597, 5.597, 14.573], [-8.124, 5.884, 14.495], [-4.04, 8.699, 14.71], [-11.707, 8.351, 14.793], [-1.51, 9.659, 16.848], [-3.226, 4.576, 16.882], [-5.934, 4.092, 16.838], [-2.34, 7.069, 16.92], [-5.028, 6.598, 16.887], [-7.786, 6.216, 16.854], [-8.068, 13.554, 16.899], [-4.28, 9.194, 16.852], [-7.007, 8.854, 16.877], [-9.559, 8.31, 16.931], [-12.345, 7.966, 16.869], [-6.158, 11.338, 16.907], [-8.848, 10.956, 16.895], [-11.63, 10.643, 16.849], [-1.285, 2.366, 16.886], [-10.673, 13.084, 16.892], [-0.498, 4.999, 16.857], [0.31, 7.605, 16.872], [-0.072, 9.11, 19.037], [-1.681, 3.949, 19.008], [-4.389, 3.502, 19.0], [-0.836, 6.511, 19.05], [-3.564, 6.078, 19.064], [-6.287, 5.625, 19.004], [-6.534, 12.929, 19.032], [-2.771, 8.674, 19.024], [-5.447, 8.203, 19.008], [-8.123, 7.741, 19.042], [-10.867, 7.379, 19.044], [-4.626, 10.755, 18.994], [-7.357, 10.36, 19.056], [-10.089, 9.956, 19.019], [-12.744, 9.528, 19.01], [-9.227, 12.501, 19.044], [-11.966, 12.122, 19.015], [-11.104, 14.692, 18.989], [-1.003, 0.774, 21.175], [-0.186, 3.348, 21.175], [-2.891, 2.919, 21.175], [0.631, 5.923, 21.175], [-2.074, 5.494, 21.175], [-4.779, 5.064, 21.175], [-7.484, 4.635, 21.175], [-1.257, 8.068, 21.175], [-3.962, 7.639, 21.175], [-6.667, 7.21, 21.175], [-9.372, 6.781, 21.175], [-3.145, 10.213, 21.175], [-5.85, 9.784, 21.175], [-8.555, 9.355, 21.175], [-11.26, 8.926, 21.175], [-7.738, 11.93, 21.175], [-10.443, 11.5, 21.175], [-9.626, 14.075, 21.175], [-1.614, 9.641, 23.389], [-3.248, 4.492, 23.389], [-5.953, 4.063, 23.389], [-2.431, 7.067, 23.389], [-5.136, 6.638, 23.389], [-7.842, 6.209, 23.389], [-8.095, 13.503, 23.389], [-4.319, 9.212, 23.389], [-7.024, 8.783, 23.389], [-9.73, 8.354, 23.389], [-12.435, 7.925, 23.389], [-6.207, 11.357, 23.389], [-8.912, 10.928, 23.389], [-11.618, 10.499, 23.389], [-1.36, 2.347, 23.389], [-10.8, 13.074, 23.389], [-0.543, 4.921, 23.389], [0.274, 7.496, 23.389]]}, "run_times": ["search of a film's placings with PET-MAD (168 atoms): 130 s on 16 vCPUs (Intel Xeon).", "r²SCAN+rVV10 relaxation of a slab, 5 runs (72 to 168 atoms): 36 to 582 s each on 16 vCPUs (AMD EPYC, Intel Xeon).", "r²SCAN+rVV10 levels of a slab (168 atoms): 150 s on 16 vCPUs (AMD EPYC)."]}